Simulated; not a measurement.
{"formula": "La3Al5O12", "space_group": "Ia-3d", "property": "refractive index and optical absorption", "method": {"name": "r²SCAN by independent particles, moved to HSE06's gap, without excitons, local fields, phonons or spin–orbit coupling", "program": "dft", "known_error": "In our tests on 54 crystals with direct gaps over 1.2 eV, it missed the refractive index measured below the gap by 3% on average, while Abbe numbers were about a quarter too high, and absorption near the edge was often only half the measured."}, "notes": ["r²SCAN misplaces the f levels of La, so the transitions from or to them are unreliable.", "The remaining notes are on the crystal's structure and ground state.", "The gap in r²SCAN is typically 20 to 30% too narrow, by our tests."], "structure": {"cell": {"a": 12.4}, "sites": [["La", "24c", 0.125, 0, 0.25], ["Al", "16a", 0, 0, 0], ["Al", "24d", 0.375, 0, 0.25], ["O", "96h", 0.0343, 0.0447, 0.6471]], "relaxed_in": "r²SCAN", "starting_structure": "a calculated one from the Materials Project"}, "values": {"refractive_index_at_long_wavelengths": 1.84, "electronic_permittivity": 3.38, "refractive_index_at_589_nm": 1.86, "abbe_number": 57, "onset_of_direct_absorption_at_1_per_μm_eV": 5.89, "onset_above_band_gap_eV": 0.69, "onset_of_direct_absorption_at_10_per_μm_eV": 7.21, "direct_absorption_at_589_nm_per_μm": 0, "efficiency_of_an_ideal_solar_cell_0.5_μm_thick_by_direct_absorption_percent": 0.0}, "ground_state": {"method": "r²SCAN", "program": "dft", "energy_above_hull_meV_per_atom": 70, "magnetic_order": "none"}, "notes_on_the_results": {"notes": ["Every transition is moved up by 1.08 eV, which makes the least direct gap 5.20 eV, as in HSE06. That is also its band gap.", "The transition across r²SCAN's least direct gap, at Γ, is forbidden or nearly so: its Kane energy 2|p|²/m is under 0.01 eV. The first transition at that point whose mean Kane energy is 1 eV or more lies 0.75 eV higher.", "Direct absorption that is under 1 per μm, but can still matter in a thick piece, begins at the least direct gap of 5.20 eV.", "Up to 12 eV, the mean ε₂, smoothed, has a peak of 5.6 at 10.4 eV.", "The onsets share the error of HSE06's gap. In our tests on crystals other than halides to which it gave 4 to 6 eV, HSE06 missed 14 measured band gaps by 0.4 eV on average, nearly always too narrow, and 28 edges of absorption by as much, either way."]}, "run_times": {"this_property": ["HSE06 single point with band energies (80 atoms, 2×2×2 k-mesh, bands at 1 k-point): 57 s on 32 vCPUs (AMD EPYC).", "r²SCAN single point with independent-particle optics, 2 runs (80 atoms, 3×3×3 k-mesh): 43 s (1 k-point for the optics, 272 empty bands) and 11 min (359 empty bands) on 16 vCPUs (AMD EPYC).", "Together these used 3.8 vCPU-hours."]}}